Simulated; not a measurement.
{"formula": "SmFeO3", "space_group": "Pnma", "property": "a U for most anions' p and metals' d shells, and the gap", "method": {"name": "ACBN0, starting from the crystal as relaxed in r²SCAN+U (U = 2.5 eV on Fe)", "program": "Octopus 16.4; Quantum ESPRESSO 7.5", "run_in": "PBEsol+U by ACBN0", "as_run": ["Octopus calculated a U, less its J, for each shell below, from its own orbitals and occupations by ACBN0, self-consistently in PBEsol, starting from the ground state's magnetic order, without spin–orbit coupling and with no atom moved."], "by_quantity": ["band gap: PBEsol with ACBN0's U's"], "in_general": "ACBN0 gives most anions' p shells and most metals' filled or filling d shells a U, from their Hartree–Fock energy, self-consistently in PBEsol without spin–orbit coupling. Its orbitals aren't orthogonalised, which can change gaps by 1 eV. A magnet starts from its ground state's order, and its orbitals' states aren't searched. On 67 crystals, four magnetic, our tests missed measured gaps by 0.5 eV on average, and by up to 2.4. Octopus calculates the U's and the bands, and Quantum ESPRESSO checks the gap with the same U's. Our own scripts read the gaps from them.", "caveats": ["Our PAW files hold the 4f electrons of Sm in the core, as those of a trivalent ion, so its 4f moments and levels are left out unless a method treats that shell by name."]}, "notes": ["Octopus calculated a U, less its J, for each shell below, from its own orbitals and occupations by ACBN0, self-consistently in PBEsol, starting from the ground state's magnetic order, without spin–orbit coupling and with no atom moved.", "The band edges were sought on the k-mesh, and at the ground state's own edges and nearest valleys.", "The 4f electrons of Sm are held in the core, so their levels are left out of the gap.", "The pseudopotential of Sm was made with PBE."], "values": {"band_gap_by_ACBN0_in_eV": 2.29, "mean_U_of_the_most_electronegative_anion's_p_shell_by_ACBN0_in_eV": 5.9}, "structure": {"cell": {"a": 5.626, "b": 7.716, "c": 5.384}, "sites": [["Sm", "4c", 0.061, 0.25, 0.5157], ["Fe", "4a", 0, 0, 0], ["O", "4c", 0.4697, 0.25, 0.4024], ["O", "8d", 0.2012, 0.5512, 0.3]], "relaxed_in": "r²SCAN+U (U = 2.5 eV on Fe)", "starting_structure": "a measured one from the Crystallography Open Database"}, "notes_on_the_results": {"notes": ["Hubbard U: Fe 3d 2.55, O1 2p 5.88 and O2 2p 5.88 eV. No other shell gets one. A state counts towards a U by its share on that shell, so the U is smaller, often by half, where the shell's band mixes with another.", "Band gap: those U's give 2.29 eV (Quantum ESPRESSO, which checks it, gives 2.30 eV). In plain PBEsol, on the same structure, the gap is 0.71 eV.", "Moments in those shells, with the ground state's in atomic spheres after them: Fe 3d 3.84 (3.93) μB."]}, "run_times": {"this_calculation": ["Octopus, PBEsol ACBN0 self-consistent DFT+U ground state with a second run without U (20 atoms, 32 k-points, 32×34×46 real-space grid, spin-polarised): 2.1 h on 32 vCPUs (Intel Xeon)."]}}